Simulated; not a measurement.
{"formula": "PbTiO3", "space_group": "P4mm", "property": "the gap, split-off energies, and Rashba and valley splittings of an insulator", "method": {"name": "a study of the band edges with spin–orbit coupling, starting from the crystal as relaxed in r²SCAN", "program": "dft", "settings": {"functional": "r2SCAN"}, "run_in": "r²SCAN with spin–orbit coupling", "as_run": ["The DFT code calculated the crystal again in r²SCAN with spin–orbit coupling, self-consistently and with no atom moved."], "in_general": "The DFT code finds the band edges self-consistently with spin–orbit coupling, on the ground state's structure. A Rashba or other linear coefficient is half the slope at which the spins' branches part, from where time reversal joins them. In r²SCAN, split-off energies lie typically 5% under the measurements in Carrier and Wei (arXiv:cond-mat/0403409). One giant Rashba splitting matches Sakano's photoemission (arXiv:1205.3005). The gaps are too narrow. The DFT code gives the levels and spins. Our own scripts take their differences and slopes, and take the crystal field out of a split-off energy by Hopfield's model."}, "notes": ["The DFT code calculated the crystal again in r²SCAN with spin–orbit coupling, self-consistently and with no atom moved."], "structure": {"cell": {"a": 3.842, "c": 4.486}, "sites": [["Pb", "1a", 0, 0, 0], ["Ti", "1b", 0.5, 0.5, 0.4515], ["O", "1b", 0.5, 0.5, 0.8397], ["O", "2c", 0.5, 0, 0.3486]], "relaxed_in": "r²SCAN", "starting_structure": "a measured one from the Crystallography Open Database"}, "values": {"band_gap_with_spin–orbit_coupling_in_r²SCAN_in_eV": 2.13, "split-off_energy_of_the_valence_edge_in_r²SCAN_in_eV": null, "spin_splitting_at_the_valence_edge_in_r²SCAN_in_meV": 13, "linear_coefficient_of_the_valence_edge's_spin_splitting_in_r²SCAN_in_eV_Å": 0.39, "share_of_Rashba's_pattern_in_the_valence_edge's_spins_in_r²SCAN_in_%": 94, "share_of_the_valence_edge's_spins_on_one_axis_in_r²SCAN_in_%": 73, "overall_share_of_the_valence_edge's_spins_on_one_axis_in_r²SCAN_in_%": 50, "split-off_energy_of_the_conduction_edge_in_r²SCAN_in_eV": null, "spin_splitting_at_the_conduction_edge_in_r²SCAN_in_meV": 0, "linear_coefficient_of_the_conduction_edge's_spin_splitting_in_r²SCAN_in_eV_Å": 0.0, "share_of_Rashba's_pattern_in_the_conduction_edge's_spins_in_r²SCAN_in_%": 0, "share_of_the_conduction_edge's_spins_on_one_axis_in_r²SCAN_in_%": null, "overall_share_of_the_conduction_edge's_spins_on_one_axis_in_r²SCAN_in_%": null, "valley_splitting_of_the_valence_edge_in_r²SCAN_in_meV": 0}, "notes_on_the_results": {"notes": ["Band gap with the coupling: 2.13 eV, indirect, from a point near k = (0.49, 0, 0) to Z, against 2.15 eV without it. Here k is in the reciprocal axes of the conventional cell.", "Without the coupling, neither edge is a threefold level that lies clear of the other bands, so no split-off energy is given.", "Spins at the valence edge: the band's two branches lie 13 meV apart. The edge lies 0.017 Å⁻¹ from X, where time reversal makes them meet, and 3.3 meV higher than the band there. Near X they part by 2αk, with a linear coefficient α of 0.39 eV Å along [1 0 0], 0.24 along [0 1 0], and next to nothing at right angles to both. The spins circle round the point at right angles to k, in Rashba's pattern. Their component along any one axis makes up at most 73% of their squared length, with each direction of k weighted by its splitting squared. By the same measure, Rashba's pattern makes up 94%. The points that are equivalent to it, or nearly, have other axes, and over them all the share is 50%.", "Spins at the conduction edge: the band's two branches lie within 1 meV of each other. Near Z they have no splitting that is linear in k, or one with a coefficient under 0.05 eV Å."]}, "run_times": {"this_calculation": ["r²SCAN+SOC single point with band energies (5 atoms, 150 k-points, with a search for the band edges over many further k-points): 10 s on 4 vCPUs (AMD EPYC)."]}}